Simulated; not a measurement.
{"formula": "C6H8N4S", "space_group": "C2/c", "property": "orbital make-up of the electronic states", "method": {"name": "r²SCAN+rVV10, with Löwdin's projections of the states", "program": "our DFT code", "known_error": "In our tests on 61 crystals, our DFT code and VASP agreed within 0.05 eV on a centre and 1 point on a share nine times in ten, but another choice of orbitals often changes a share by 10 to 60% of itself, and typically moves a centre by 0.1 eV, or by 0.3 for an early metal's d and 0.7 for a metal's p."}, "notes": ["Our DFT code projects the states on free atoms' orbitals, made orthogonal by Löwdin's method, and our own script averages over energy, so counts and shares are approximate.", "A shell's centre is the mean energy of the middle 80% of its filled states, over all its element's atoms, and its marks are the means around their 10% and 90% points. Its count includes its share of the bonds, so a formally empty shell has one too.", "Energies are from the valence-band top, and states are counted down to −12 eV. A shell may have gaps between its marks, so its centre is a mean and needn't be a level. Weight in a distant band can pull a mark far out, and the centre too.", "The shares of the highest filled and the lowest empty state are means over any states that are degenerate with them. Those within 0.3 eV can differ, since a flatter band nearby can outweigh that state.", "The rest of the states lies in shells that aren't named, such as most elements' outer s, or in no orbital, as between the atoms.", "The remaining notes are on the crystal's structure and ground state.", "In a crystal of molecules, the gap in r²SCAN+rVV10 was typically 35 to 45% narrower than by G₀W₀ in our tests."], "caution": "Some of these results are doubtful; see the notes after them.", "values": {"filled_shells": {"C 2p": {"electrons_per_atom": 2.6, "centre_eV": -5.62, "lower_mark_eV": -10.4, "upper_mark_eV": -1.7}, "H 1s": {"electrons_per_atom": 0.6, "centre_eV": -6.95, "lower_mark_eV": -10.5, "upper_mark_eV": -3.5}, "N 2p": {"electrons_per_atom": 3.7, "centre_eV": -5.49, "lower_mark_eV": -10.2, "upper_mark_eV": -1.1}, "S 3p": {"electrons_per_atom": 4.5, "centre_eV": -1.26, "lower_mark_eV": -4.7, "upper_mark_eV": -0.1}}, "shares_within_0.3_eV_of_the_valence_band_top_percent": {"S 3p": 79, "N 2p": 12, "C 2p": 6, "H 1s": 1, "the rest": 2}, "shares_within_0.3_eV_of_the_conduction_band_bottom_percent": {"C 2p": 68, "N 2p": 20, "S 3p": 4, "H 1s": 2, "the rest": 6}, "shares_of_the_highest_filled_state_percent": {"S 3p": 83, "N 2p": 9, "C 2p": 6, "the rest": 2}, "shares_of_the_lowest_empty_state_percent": {"C 2p": 76, "N 2p": 11, "S 3p": 3, "H 1s": 2, "the rest": 8}}, "structure": {"cell": {"a": 15.159, "b": 10.052, "c": 11.026, "beta": 122.38}, "sites": [["C", "8f", 0.0952, 0.1331, 0.0145], ["C", "8f", 0.1118, 0.0158, 0.9644], ["C", "8f", 0.1235, 0.2599, 0.866], ["C", "8f", 0.1268, 0.4922, 0.3618], ["C", "8f", 0.1379, 0.0237, 0.8611], ["C", "8f", 0.1444, 0.1467, 0.8111], ["H", "8f", 0.0469, 0.3154, 0.4708], ["H", "8f", 0.0768, 0.1325, 0.0971], ["H", "8f", 0.107, 0.0788, 0.507], ["H", "8f", 0.1095, 0.4334, 0.0204], ["H", "8f", 0.1353, 0.3819, 0.7254], ["H", "8f", 0.1543, 0.0663, 0.3226], ["H", "8f", 0.1719, 0.3017, 0.5325], ["H", "8f", 0.1688, 0.1569, 0.7354], ["N", "8f", 0.0999, 0.2533, 0.9663], ["N", "8f", 0.1144, 0.4819, 0.4725], ["N", "8f", 0.1179, 0.3598, 0.5363], ["N", "8f", 0.1289, 0.3834, 0.8139], ["S", "8f", 0.1441, 0.3592, 0.2826]], "relaxed_in": "r²SCAN+rVV10", "starting_structure": "a measured one from the Crystallography Open Database"}, "ground_state": {"method": "r²SCAN+rVV10", "program": "our DFT code", "energy_above_hull_meV_per_atom": 194, "magnetic_order": "none"}, "notes_on_the_results": {"notes": ["What a shell has below the lowest energy that is counted, as in the 2s bands of N, O and F, is left out, so its count can be short. That limit may run through a band here, so the marks and centres of C 2p, H 1s and N 2p may depend on it.", "The remaining notes are on the crystal's structure and ground state.", "Its volume ends 6% smaller than in the measured structure from which it began. The calculation leaves out thermal and zero-point expansion."]}, "run_times": {"this_property": ["Our DFT code, r²SCAN+rVV10 single point with density of states (76 atoms, 4×4×4 k-mesh, 8×8×8 k-mesh for the density of states): 5.7 min on 16 vCPUs (Intel Xeon)."]}}